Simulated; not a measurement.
{"formula": "Fe2GeO4", "space_group": "Fd-3m", "property": "relaxed structure and ground state", "method": {"name": "revPBE+D3", "program": "dft", "in_general": "The crystal is relaxed with density functional theory in a plane-wave PAW code, using revPBE+D3, with spin. That is revPBE, a GGA functional, with the D3(BJ) correction for dispersion forces. DFT starts from a learned potential's guess (PET-MAD or PET-OMat) where that lies near the starting structure, and from the starting structure too where the guess goes far. A few collinear magnetic orders are tried wherever a moment survives, and the relaxation keeps the starting symmetry unless such an order lowers it. All this is at 0 K, for perfectly ordered crystals, without zero-point energy, spin–orbit coupling or a Hubbard U.", "caveats": ["The ground state's runs didn't search the filling of the open d or f shell, so a state of lower energy, perhaps with a gap, may have been missed."]}, "caution": "Some of these results are doubtful; see the notes after them.", "structure": {"origin_choice": 2, "cell": {"a": 8.423}, "sites": [["Fe", "16c", 0, 0, 0], ["Ge", "8b", 0.375, 0.375, 0.375], ["O", "32e", 0.2519, 0.2519, 0.2519]], "relaxed_in": "revPBE+D3", "starting_structure": "a measured one from the Crystallography Open Database", "before_relaxation": {"space_group": "Fd-3m", "origin_choice": 2, "cell": {"a": 8.413}, "sites": [["Fe", "16c", 0, 0, 0], ["Ge", "8b", 0.375, 0.375, 0.375], ["O", "32e", 0.2534, 0.2534, 0.2534]]}}, "values": {"volume_Å3_per_atom": 10.67, "density_g_per_cm3": 5.52, "formation_energy_eV_per_atom": -1.193, "band_gap_eV": 0.0, "magnetic_order": "ferromagnetic", "net_spin_moment_μB_per_formula_unit": 8.0, "largest_atomic_spin_moment_μB": 3.41}, "measured": ["Measured at an unlisted temperature: a = 8.413 Å (Welch et al., Mineralogical Magazine, 2001; COD 9009520). The relaxed volume is 0.4% larger. In the measured cell, the relaxed fractional coordinates put every atom within 0.03 Å of its measured place."], "notes_on_the_results": {"notes": ["Relaxed Fe₂GeO₄: space group Fd-3m, 14 atoms in the primitive cell, 10.67 Å³ per atom, 5.52 g/cm³", "Neighbours: Fe has 6 O at 2.12 Å [FeO₆ octahedron]. Ge has 4 O at 1.80 Å [GeO₄ tetrahedron]. O has 1 Ge at 1.80 Å and 3 Fe at 2.12 Å. The shortest Fe–Fe distance is 2.98 Å, Fe–Ge 3.49 Å and Ge–Ge 3.65 Å.", "Formation energy: −1.193 eV per atom, from ferromagnetic bcc Fe (space group Im-3m), Ge (space group Fd-3m) and O₂ molecules.", "D3's coefficients for Fe aren't steady in this crystal. As its lengths go from 85% to 102%, their change moves D3's energy by 106 meV per atom, by the program s-dftd3. In our tests of HSE06+D3, crystals in which it moved by over 8 meV per atom typically came out 2% larger in volume than in r²SCAN+rVV10, and others 3% smaller. So this cell and its energy may be false.", "Magnetism: ferromagnetic, with a net moment of 8.00 μB per formula unit (μ₀M = 1.248 T). The moments within atomic spheres, whose radii are about 0.4 of each atom's shortest bond and so grow with it, are Fe 3.41, O 0.15 μB.", "This is the lowest state found from six collinear starts. On the structure relaxed from parallel spins, rougher runs with fewer k-points give the states these energies in meV per Fe, by the share of Fe–Fe pairs that are opposed: parallel, 0; 1/4 at 2.98 Å and half at 5.16 Å, +44; 1/3 at 2.98 Å and 2/3 at 5.16 Å, +62; 2/3 at 2.98 Å and 1/3 at 5.16 Å, +103. With each relaxed and with the full k-points, the best other state lies 5.8 meV per Fe higher. The list leaves out further states, from +133 up.", "The Fe ions lie on a symmetry axis with their d level partly filled, and no run started from a Jahn–Teller distortion that alternates from ion to ion. So revPBE+D3 could have missed a gap that needs such a distortion, or an order of the orbitals or charges.", "Band gap (revPBE+D3): none, so it is a metal. The density of states at the Fermi level, averaged over about 0.1 eV, is 0.52 per eV per atom. Its spin polarisation is 99%, in favour of the minority spin. It isn't a half-metal: the majority spin has a gap of 0.89 eV, but the Fermi level lies 0.10 eV above it."], "on_the_method": {"caveats": ["D3's coefficients for Fe aren't steady in this crystal. As its lengths go from 85% to 102%, their change moves D3's energy by 106 meV per atom, by the program s-dftd3. In our tests of HSE06+D3, crystals in which it moved by over 8 meV per atom typically came out 2% larger in volume than in r²SCAN+rVV10, and others 3% smaller. So this cell and its energy may be false.", "D3's coefficients change steeply with this crystal's size, which may have given it a false cell, energy, modulus or magnetic order."]}}, "run_times": {"this_calculation": ["revPBE+D3 single point, 10 runs: from 8 s (14 atoms, 5×5×5 k-mesh, light settings) to 32 s (28 atoms, 64 k-points, spin-polarised, light settings) on 4 vCPUs (Intel Xeon), summing to 3.0 min.", "revPBE+D3 single point (28 atoms, 432 k-points, spin-polarised): 19 s on 16 vCPUs (AMD EPYC).", "revPBE+D3 relaxation, 2 runs (spin-polarised): 8 s (14 atoms, 7×7×7 k-mesh, 5 steps) and 43 s (28 atoms, 196 k-points, 13 steps) on 16 vCPUs (AMD EPYC).", "revPBE+D3 relaxation (14 atoms, 7×7×7 k-mesh, 7 steps): 10 s on 4 vCPUs (Intel Xeon).", "revPBE+D3 single point with band energies (14 atoms, 864 k-points, bands at 68 k-points, spin-polarised): 8 s on 16 vCPUs (AMD EPYC).", "revPBE+D3 single point with band energies (14 atoms, 864 k-points, bands at 2 k-points, spin-polarised): 11 s on 4 vCPUs (Intel Xeon).", "s-dftd3, D3 dispersion energies at several volumes (14 atoms): 1 s on 4 vCPUs (Intel Xeon).", "Together these used 34 vCPU-minutes."]}}